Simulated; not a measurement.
{"title": "Co-reactant's ligand exchange, on β-Si₃N₄(0001) with 6.0 NH₂ and 6.0 NH per nm²: first WCl₅ binds at N–H and loses Cl as HCl; and in this step N₂H₄ replaces the grafted group's Cl with NHNH₂, releasing HCl", "sort": "co-reactant's ligand exchange", "process": "Steps of this sort occur in a co-reactant's half-cycle of atomic layer deposition. These molecules and this surface are one of many combinations that were calculated for comparison, and need not be a working process.", "equation": "N–WCl₄* + N₂H₄ → N–WCl₃(NHNH₂)* + HCl", "notation": "A star marks what is bound to the surface. The atoms before a grafted atom count the surface's hydrogens that its ligands have taken, and it may be bonded to more.", "surface": "β-Si₃N₄(0001) with 6.0 NH₂ and 6.0 NH per nm², carrying the product of N–H* + WCl₅ → N–WCl₄* + HCl. Its W atom is bonded to one N of the face's own. Beyond those equations, a proton has moved between the face's own groups, making an NH₂ bonded to two Si", "molecules": ["WCl₅, tungsten pentachloride", "N₂H₄, hydrazine", "HCl, hydrogen chloride"], "series": [{"series": "on several surfaces: first WCl₅ binds at X–H and loses Cl as HCl; and in this step N₂H₄ replaces the grafted group's Cl with NHNH₂, releasing HCl", "what_changes": "the surface", "here": "β-Si₃N₄(0001) with 6.0 NH₂ and 6.0 NH per nm²"}, {"series": "on β-Si₃N₄(0001) with 6.0 NH₂ and 6.0 NH per nm²: first MCl₅ binds at N–H and loses Cl as HCl; and in this step N₂H₄ replaces the grafted group's Cl with NHNH₂, releasing HCl", "what_changes": "the central atom M", "here": "W"}, {"series": "on β-Si₃N₄(0001) with 6.0 NH₂ and 6.0 NH per nm²: first WCl₅ binds at N–H and loses Cl as HCl; and in this step HY replaces the grafted group's Cl with Y, releasing HCl", "what_changes": "the molecule HY", "here": "N₂H₄"}], "method": {"slab": "The slab was cut from the bulk crystal, with five atomic planes. Its lowest layers are held at the bulk's places, and their cut bonds are capped with H. Its top was annealed with the learned potential PET-MAD-S 1.6, and r²SCAN+rVV10 then chose among several forms. The cell has r²SCAN+rVV10's own lattice constants. The crystal's own narrow channels run straight through the slab, to its held back. For this record DFT relaxed all but the 60 held atoms of the slab's 163 (WSi₄₅N₆₉H₄₄Cl₄), in a periodic cell of 13.16 by 13.16 Å at 120° (1.50 nm²) that is 27.5 Å high.", "dft": "Plane-wave PAW DFT in our DFT code, with a cutoff of 510 eV (around which the plane waves fade out), the Γ point alone, Gaussian smearing of 0.01 eV and a dipole correction. Each gas is one molecule in a box, at the same cutoff. Structures were converged on r²SCAN+rVV10's own forces, to 0.03 eV/Å unless a doubt says otherwise, by our optimiser, in which a learned potential only chooses the next point. Each energy is then a single point with a search for lower electronic states, magnetic ones included. The values in HSE06-D3(BJ), rev-vdW-DF2, RPBE and ωB97M-V are such single points on r²SCAN+rVV10's structures, and not those methods' own minima or saddles. RPBE has no dispersion term, so can put a state that dispersion binds, as it does a large adsorbed molecule, far too high.", "search": "Paths were searched with the potential PET-MAD (PET-MAD-S 1.6, learned from r²SCAN without spin), with D3(BJ) added. From 16 choices of reacting atoms it relaxed 247 poses with the bonds half made, tried to climb from 45 of them to saddles, and drove the bonds from 20 other starts, and found 48 paths, repeats included. The choices were of these sorts: at the grafted W, with the molecule's hydrogen going straight to the Cl; at the grafted W, with the proton brought to an NH bonded to two Si; at the grafted W, with the proton brought to an NH₂ bonded to one Si. A second learned potential made 163 further searches for saddles and relaxed 200 poses of the adsorbed gas. 10 of the lowest paths were then tried in DFT. The record gives one that runs downhill from the gas if there is one, and otherwise the lowest, preferring those without side reactions. Each saddle has a negative curvature in DFT, and was followed down on both sides. A lower path, or another reaction altogether, may exist. Any barrier between the gas and the path's start wasn't searched for in DFT.", "zero_point_terms": "They are harmonic, from the vibrations of 12 atoms at and around the reacting bonds, with all the others held. Each is for r²SCAN+rVV10's own states, and needn't suit a method whose value is between others.", "warnings": "The optimiser's points go through the program's interface for dynamics, which can warn of a trajectory's energy whenever the search jumps to an unrelated structure. A real change of electronic state at a given structure shows against its single point, and is then listed as a doubt."}, "known_errors": ["This sort of step missed our check against measurements. Against 4 measured apparent activation energies, of silanes with silica's OH and of water with Al–CH₃, with zero-point terms added, r²SCAN+rVV10 was off by 0.27 eV on average (31% of their mean size), and too low in 2. On the same structures the error was 0.26 eV (30%) in HSE06-D3(BJ), 0.28 eV (33%) in rev-vdW-DF2, 0.48 eV (56%) in RPBE. Of 5 differences over 0.3 eV between those cases, r²SCAN+rVV10 had the right sign in 3, and was off by 0.45 eV (55%) on average. One reference was measured in supercritical CO₂, and one is our slope through two measured rates. No barrier of a metal precursor, or on a nitride, was checked. As a rough test of energies, one molecule's ligand exchanges in r²SCAN+rVV10 released this share of a whole cycle's measured heat, which includes the film's condensation: 72% for Al₂O₃.", "In 97 random steps of this kind, searched with one potential, a second search with twice the tries found a path more than 0.1 eV lower, or one with no barrier, in 16, where barriers averaged 0.9 eV. Three slower ones hadn't ended, and neither search can find a mechanism that wasn't among its routes.", "On our structures, mostly of non-metals, VASP's single points repeated 133 of r²SCAN+rVV10's barriers to 0.008 eV on average (1% of their mean size), and 159 reaction energies to 0.012 eV (1%). A finer k-mesh moved such values by under 0.01 eV on average (under 1%), and by 0.17 eV at most.", "Energies are electronic ones, extrapolated to no smearing, with no zero-point, thermal or entropy terms and no spin–orbit coupling. They hold for this slab and coverage, and the slab's size wasn't varied for this case."], "doubts": ["Some of these results are doubtful; see the notes after them."], "reacting_bonds": {"site_and_mechanism": "at the grafted W, with the molecule's hydrogen going straight to the Cl", "bonds_to_form": ["W159–N164"], "bonds_to_break": ["N164–H166", "W159–Cl161"], "pairs_that_the_search_drew_together": ["H166–Cl161"]}, "outcome": "Two saddles were found on the path. The path's largest rise is from the adsorbed complex to the products apart.", "values": [{"quantity": "barrier", "definition": "The energy of saddle 2 less that of the adsorbed complex. It's the path's largest rise from a minimum to a later saddle. The path itself starts 0.07 eV above the latter, and no barrier between those two was calculated. In RPBE, another of the path's saddles or minima gives a larger value, which is the one given.", "eV": {"r²SCAN+rVV10": 1.23, "HSE06-D3(BJ)": 1.22, "rev-vdW-DF2": 1.14, "RPBE": 1.21, "ωB97M-V": 1.26}, "agreement": "The slab's 4 methods with dispersion span 0.12 eV, or 10% of r²SCAN+rVV10's value.", "zero_point_term_to_add_eV": {"r²SCAN+rVV10": -0.18}}, {"quantity": "saddle's energy from the gas", "definition": "The energy of saddle 2 less that of the reactants apart. It's negative where the saddle lies below the gas's level. In RPBE, another of the path's saddles or minima gives a larger value, which is the one given.", "eV": {"r²SCAN+rVV10": 0.12, "HSE06-D3(BJ)": 0.22, "rev-vdW-DF2": 0.16, "RPBE": 0.78, "ωB97M-V": 0.17}, "agreement": "The slab's 4 methods with dispersion agree on the sign, and span 0.10 eV, or 83% of r²SCAN+rVV10's value. RPBE, without dispersion, has the same sign as r²SCAN+rVV10.", "zero_point_term_to_add_eV": {"r²SCAN+rVV10": -0.09}}, {"quantity": "reverse barrier, out of an earlier well", "definition": "The energy of saddle 1 less that of intermediate 1. It's the largest such rise on the way back from the path's end. Intermediate 1 comes before the step's own change is complete, and from the path's end back to it the largest rise is only 0.01 eV in r²SCAN+rVV10.", "eV": {"r²SCAN+rVV10": 0.93, "HSE06-D3(BJ)": 1.0, "rev-vdW-DF2": 0.93, "RPBE": 0.98, "ωB97M-V": 0.93}, "agreement": "The slab's 4 methods with dispersion span 0.07 eV, or 8% of r²SCAN+rVV10's value.", "zero_point_term_to_add_eV": {"r²SCAN+rVV10": 0.0}}, {"quantity": "largest rise", "definition": "Each method's own largest rise from one state to a later one, between the reactants and the products, among the states that it calculated. In r²SCAN+rVV10 it's from the adsorbed complex to the products apart.", "eV": {"r²SCAN+rVV10": 1.67, "HSE06-D3(BJ)": 1.66, "rev-vdW-DF2": 1.54, "RPBE": 1.21, "ωB97M-V": 1.65}, "agreement": "The slab's 4 methods with dispersion span 0.13 eV, or 8% of r²SCAN+rVV10's value.", "zero_point_term_to_add_eV": {"r²SCAN+rVV10": -0.21}}, {"quantity": "adsorption energy", "definition": "The energy of the adsorbed complex less that of the reactants apart. It's negative where the gas binds, before it reacts. Only places near the reacting sites were searched.", "eV": {"r²SCAN+rVV10": -1.11, "HSE06-D3(BJ)": -1.01, "rev-vdW-DF2": -0.98, "RPBE": -0.43, "ωB97M-V": -1.09}, "agreement": "The slab's 4 methods with dispersion agree on the sign, and span 0.13 eV, or 12% of r²SCAN+rVV10's value. RPBE, without dispersion, has the same sign as r²SCAN+rVV10.", "zero_point_term_to_add_eV": {"r²SCAN+rVV10": 0.1}}, {"quantity": "reaction energy", "definition": "The energy of the products apart less that of the reactants apart. It's negative where the step releases energy. The surface after was relaxed from this path's end, and may not be in its lowest form.", "eV": {"r²SCAN+rVV10": 0.56, "HSE06-D3(BJ)": 0.65, "rev-vdW-DF2": 0.56, "RPBE": 0.73, "ωB97M-V": 0.57}, "agreement": "The slab's 4 methods with dispersion agree on the sign, and span 0.09 eV, or 16% of r²SCAN+rVV10's value. RPBE, without dispersion, has the same sign as r²SCAN+rVV10.", "zero_point_term_to_add_eV": {"r²SCAN+rVV10": -0.11}}, {"quantity": "reaction energy to the lowest product found", "definition": "The same equation's energy, to the lowest product of a separate search over sites and conformers, which a learned potential proposed and DFT relaxed. No path to that product was calculated. This case's series take this value. Its route or site, before it relaxed: at the grafted W, with the molecule's hydrogen going straight to the Cl. In it W159 is bonded to N134, N164, Cl162, Cl160 and Cl163; N164 is bonded to H167, N165 and W159.", "eV": {"r²SCAN+rVV10": 0.35, "HSE06-D3(BJ)": 0.43, "rev-vdW-DF2": 0.31, "RPBE": 0.46, "ωB97M-V": 0.45}, "agreement": "The slab's 4 methods with dispersion agree on the sign, and span 0.14 eV, or 40% of r²SCAN+rVV10's value. RPBE, without dispersion, has the same sign as r²SCAN+rVV10."}, {"quantity": "reaction energy before anything leaves", "definition": "The energy of the path's end less that of the reactants apart.", "eV": {"r²SCAN+rVV10": 0.1, "HSE06-D3(BJ)": 0.21, "rev-vdW-DF2": 0.14, "RPBE": 0.62, "ωB97M-V": 0.19}, "agreement": "The slab's 4 methods with dispersion agree on the sign, and span 0.11 eV. RPBE, without dispersion, has the same sign as r²SCAN+rVV10.", "zero_point_term_to_add_eV": {"r²SCAN+rVV10": -0.07}}, {"quantity": "desorption energy of what leaves", "definition": "The energy of the products apart less that of the path's end. It includes the surface's relaxation afterwards, and no barrier to it was searched for.", "eV": {"r²SCAN+rVV10": 0.45, "HSE06-D3(BJ)": 0.45, "rev-vdW-DF2": 0.42, "RPBE": 0.11, "ωB97M-V": 0.37}, "agreement": "The slab's 4 methods with dispersion agree on the sign, and span 0.08 eV, or 18% of r²SCAN+rVV10's value. RPBE, without dispersion, has the same sign as r²SCAN+rVV10.", "zero_point_term_to_add_eV": {"r²SCAN+rVV10": -0.04}}], "rate_constants": {"about": "log₁₀ of rates in s⁻¹ over one saddle at one site, by harmonic transition-state theory. Each takes its method's energies, and r²SCAN+rVV10's quantum vibrations of the atoms that the zero-point terms cover, with those under 50 cm⁻¹ raised to that. The spread is that of the methods with dispersion. It isn't the whole error, since tunnelling, other paths, anharmonic motion and the other atoms' entropy are left out. None is given where a barrier is too low for the theory, or from a molecule that the method binds by under 3kT. They haven't been checked against measurements, and aren't rates of growth or etching.", "tables": [{"of": "From the gas over saddle 2. It's for a free site and an ideal gas at 1 Torr, and holds while adsorbed molecules mostly desorb again. None is given where they would mostly fill the site. In RPBE another saddle or minimum gives a larger rise, so there the step is probably slower. The products lie above this saddle, so the whole step can be far slower.", "rates": [{"celsius": 200, "log10_per_second": {"r²SCAN+rVV10": 1.3, "HSE06-D3(BJ)": 0.2, "rev-vdW-DF2": 0.8, "RPBE": -4.3, "ωB97M-V": 0.8}, "spread_in_decades": 1.1}, {"celsius": 300, "log10_per_second": {"r²SCAN+rVV10": 1.4, "HSE06-D3(BJ)": 0.6, "rev-vdW-DF2": 1.1, "RPBE": -3.2, "ωB97M-V": 1.0}, "spread_in_decades": 0.8}, {"celsius": 400, "log10_per_second": {"r²SCAN+rVV10": 1.6, "HSE06-D3(BJ)": 0.8, "rev-vdW-DF2": 1.3, "RPBE": -2.4, "ωB97M-V": 1.2}, "spread_in_decades": 0.8}]}, {"of": "From the adsorbed complex over saddle 2. The molecule can desorb instead, so this doesn't rank gases by how readily they react. In RPBE another saddle or minimum gives a larger rise, so there the step is probably slower. The products lie above this saddle, so the whole step can be far slower.", "rates": [{"celsius": 100, "log10_per_second": {"r²SCAN+rVV10": -1.1, "HSE06-D3(BJ)": -1.0, "rev-vdW-DF2": 0.1, "RPBE": 1.1, "ωB97M-V": -1.4}, "spread_in_decades": 1.5}, {"celsius": 200, "log10_per_second": {"r²SCAN+rVV10": 2.0, "HSE06-D3(BJ)": 2.1, "rev-vdW-DF2": 2.9, "RPBE": 3.7, "ωB97M-V": 1.7}, "spread_in_decades": 1.2}, {"celsius": 300, "log10_per_second": {"r²SCAN+rVV10": 4.0, "HSE06-D3(BJ)": 4.1, "rev-vdW-DF2": 4.8, "RPBE": 5.4, "ωB97M-V": 3.8}, "spread_in_decades": 1.0}, {"celsius": 400, "log10_per_second": {"r²SCAN+rVV10": 5.4, "HSE06-D3(BJ)": 5.5, "rev-vdW-DF2": 6.1, "RPBE": 6.6, "ωB97M-V": 5.2}, "spread_in_decades": 0.9}]}, {"of": "Backwards from intermediate 1 over saddle 1.", "rates": [{"celsius": 100, "log10_per_second": {"r²SCAN+rVV10": -0.3, "HSE06-D3(BJ)": -1.2, "rev-vdW-DF2": -0.3, "RPBE": -1.0, "ωB97M-V": -0.3}, "spread_in_decades": 0.9}, {"celsius": 200, "log10_per_second": {"r²SCAN+rVV10": 2.4, "HSE06-D3(BJ)": 1.7, "rev-vdW-DF2": 2.4, "RPBE": 1.9, "ωB97M-V": 2.4}, "spread_in_decades": 0.7}, {"celsius": 300, "log10_per_second": {"r²SCAN+rVV10": 4.2, "HSE06-D3(BJ)": 3.6, "rev-vdW-DF2": 4.2, "RPBE": 3.7, "ωB97M-V": 4.2}, "spread_in_decades": 0.6}, {"celsius": 400, "log10_per_second": {"r²SCAN+rVV10": 5.5, "HSE06-D3(BJ)": 5.0, "rev-vdW-DF2": 5.5, "RPBE": 5.1, "ωB97M-V": 5.5}, "spread_in_decades": 0.5}]}]}, "states": {"about": "All of these are r²SCAN+rVV10's, unless a key names another method. An atom's number is its place in the cell, and a bonded neighbour is any atom within about 1.3 times the sum of the covalent radii, which at a saddle can be a mere contact. Energies count from the surface before the step, with any arriving gas far away. An imaginary wavenumber is from DFT's curvature along a direction that the optimiser's model gave, so its size is a lower limit. Stiff vibrations are the harmonic ones above 1300 cm⁻¹, of the atoms around the reacting bonds alone. Atoms' moments are Hirshfeld's. A slab's gap and edges are those of the whole thin slab at its k-points, surface states and underside included, so they aren't the material's own. Where a molecule has no bound empty level, its LUMO is a state of its box. The dipole is the whole cell's, and is positive where its positive end is on top.", "in_order": [{"state": "the surface before the step", "is": "a minimum", "lengths_Å": {"W159–Cl161": 2.37}, "bonded_neighbours_Å": {"W159": "N134 1.74, Cl160 2.34, Cl162 2.34, Cl163 2.35, Cl161 2.37", "Cl161": "W159 2.37"}, "bader_charges_e": {"W159": 2.26, "Cl161": -0.62}, "moments_muB": {"cell": 1.0, "W159": 0.79}, "gap_eV": {"r²SCAN+rVV10": 1.77, "HSE06-D3(BJ)": 2.79}, "band_edges_from_the_vacuum_eV": {"r²SCAN+rVV10": {"highest_filled": -5.1, "lowest_empty": -3.33}, "HSE06-D3(BJ)": {"highest_filled": -5.8, "lowest_empty": -3.01}}, "dipole_e_Å": -0.86}, {"state": "the arriving gas", "is": "a molecule of N₂H₄", "lengths_Å": {"N164–H166": 1.02}, "stiff_vibrations_per_cm": [1305, 1338, 1673, 1686, 3441, 3453, 3547, 3556], "bonded_neighbours_Å": {"N164": "H167 1.01, H166 1.02, N165 1.43", "H166": "N164 1.02"}, "bader_charges_e": {"N164": -0.69, "H166": 0.33}, "homo_lumo_gap_eV": {"r²SCAN+rVV10": 5.77, "HSE06-D3(BJ)": 6.32}}, {"state": "the adsorbed complex", "is": "a minimum off the path, the lowest that was found with the gas whole, which may lie at another site", "energy_eV": -1.11, "lengths_Å": {"N164–H166": 1.02, "N164–W159": 2.4, "H166–W159": 2.86}, "stiff_vibrations_per_cm": [1497, 1630, 1690, 3420, 3449, 3485, 3522], "bonded_neighbours_Å": {"W159": "N134 1.77, N164 2.40, Cl160 2.37, Cl162 2.38, Cl161 2.39, Cl163 2.39", "N164": "H166 1.02, H167 1.02, N165 1.46, W159 2.40", "H166": "N164 1.02"}, "bader_charges_e": {"W159": 2.31, "N164": -0.78, "H166": 0.4, "sum over the atoms from the gas": 0.09}, "moments_muB": {"cell": 1.0, "W159": 0.81}, "gap_eV": {"r²SCAN+rVV10": 1.81, "HSE06-D3(BJ)": 2.83}, "dipole_e_Å": -0.45}, {"state": "the path's start", "is": "a minimum", "energy_eV": -1.04, "lengths_Å": {"W159–N164": 2.43, "N164–H166": 1.02, "W159–Cl161": 2.4, "H166–Cl161": 3.03}}, {"state": "saddle 1", "is": "a saddle", "energy_eV": 0.03, "lengths_Å": {"W159–N164": 2.19, "N164–H166": 1.02, "W159–Cl161": 3.27, "H166–Cl161": 2.47}, "angles_deg": {"H166–N164–W159": 115, "Cl161–W159–N164": 55}, "imaginary_wavenumber_per_cm": 90, "stiff_vibrations_per_cm": [1373, 1552, 1607, 3462, 3496, 3564, 3623], "bonded_neighbours_Å": {"W159": "N134 1.77, N164 2.19, N165 2.50, Cl163 2.32, Cl162 2.37, Cl160 2.37", "Cl161": "none", "N164": "H167 1.01, H166 1.02, N165 1.43, W159 2.19", "H166": "N164 1.02"}, "bader_charges_e": {"W159": 2.28, "Cl161": -0.78, "N164": -0.78, "H166": 0.46}, "moments_muB": {"cell": 1.0, "W159": 0.83}, "gap_eV": {"r²SCAN+rVV10": 1.85, "HSE06-D3(BJ)": 2.88}, "dipole_e_Å": 0.41, "other_bonds_since_the_reactants": "W159–N165 formed"}, {"state": "intermediate 1", "is": "a minimum", "energy_eV": -0.9, "lengths_Å": {"W159–N164": 2.13, "N164–H166": 1.07, "W159–Cl161": 4.75, "H166–Cl161": 1.93}, "stiff_vibrations_per_cm": [1426, 1592, 1621, 2630, 3442, 3472, 3562], "bonded_neighbours_Å": {"W159": "N134 1.75, N164 2.13, N165 2.34, Cl163 2.33, Cl162 2.35, Cl160 2.38", "Cl161": "none", "N164": "H167 1.02, H166 1.07, N165 1.45, W159 2.13", "H166": "N164 1.07"}, "bader_charges_e": {"W159": 2.31, "Cl161": -0.78, "N164": -0.82, "H166": 0.49}, "moments_muB": {"cell": 1.0, "W159": 0.79}, "gap_eV": {"r²SCAN+rVV10": 1.75, "HSE06-D3(BJ)": 2.77}, "dipole_e_Å": -0.43, "other_bonds_since_the_reactants": "W159–N165 formed"}, {"state": "saddle 2", "is": "a saddle", "energy_eV": 0.12, "lengths_Å": {"W159–N164": 2.05, "N164–H166": 2.41, "W159–Cl161": 4.69, "H166–Cl161": 1.31}, "angles_deg": {"H166–N164–W159": 100, "Cl161–W159–N164": 39}, "imaginary_wavenumber_per_cm": 249, "stiff_vibrations_per_cm": [1395, 1608, 2522, 3424, 3464, 3575], "bonded_neighbours_Å": {"W159": "N134 1.77, N164 2.05, N165 2.26, Cl163 2.36, Cl162 2.39, Cl160 2.40", "Cl161": "H166 1.31", "N164": "H167 1.02, N165 1.45, W159 2.05", "H166": "Cl161 1.31"}, "bader_charges_e": {"W159": 2.31, "Cl161": -0.4, "N164": -0.77, "H166": 0.36}, "moments_muB": {"cell": 1.0, "W159": 0.8}, "gap_eV": {"r²SCAN+rVV10": 1.73, "HSE06-D3(BJ)": 2.79}, "dipole_e_Å": -0.36, "other_bonds_since_the_reactants": "W159–N165 formed"}, {"state": "the path's end", "is": "a minimum", "energy_eV": 0.1, "lengths_Å": {"W159–N164": 2.04, "N164–H166": 2.73, "W159–Cl161": 4.61, "H166–Cl161": 1.34}, "stiff_vibrations_per_cm": [1394, 1610, 2213, 3418, 3460, 3568], "bonded_neighbours_Å": {"W159": "N134 1.77, N164 2.04, N165 2.26, Cl163 2.37, Cl160 2.39, Cl162 2.41", "Cl161": "H166 1.34", "N164": "H167 1.02, N165 1.45, W159 2.04", "H166": "Cl161 1.34"}, "bader_charges_e": {"W159": 2.31, "Cl161": -0.44, "N164": -0.77, "H166": 0.37}, "moments_muB": {"cell": 1.0, "W159": 0.8}, "gap_eV": {"r²SCAN+rVV10": 1.71, "HSE06-D3(BJ)": 2.77}, "dipole_e_Å": -0.41, "other_bonds_since_the_reactants": "W159–N165 formed"}, {"state": "the surface after the step", "is": "a minimum", "lengths_Å": {"W159–N164": 2.06}, "stiff_vibrations_per_cm": [1416, 1598, 3405, 3475, 3589], "bonded_neighbours_Å": {"W159": "N134 1.77, N164 2.06, N165 2.25, Cl163 2.37, Cl162 2.38, Cl160 2.41", "N164": "H167 1.02, N165 1.46, W159 2.06"}, "bader_charges_e": {"W159": 2.31, "N164": -0.78}, "moments_muB": {"cell": 1.0, "W159": 0.8}, "gap_eV": {"r²SCAN+rVV10": 1.74, "HSE06-D3(BJ)": 2.8}, "band_edges_from_the_vacuum_eV": {"r²SCAN+rVV10": {"highest_filled": -4.15, "lowest_empty": -2.41}, "HSE06-D3(BJ)": {"highest_filled": -4.85, "lowest_empty": -2.04}}, "dipole_e_Å": -0.28, "other_bonds_since_the_reactants": "W159–N165 formed"}, {"state": "the leaving gas", "is": "a molecule of HCl", "lengths_Å": {"H166–Cl161": 1.28}, "stiff_vibrations_per_cm": [2969], "bonded_neighbours_Å": {"Cl161": "H166 1.28", "H166": "Cl161 1.28"}, "bader_charges_e": {"Cl161": -0.29, "H166": 0.29}, "homo_lumo_gap_eV": {"r²SCAN+rVV10": 7.77, "HSE06-D3(BJ)": 8.29}}]}, "structures": {"about": "Positions in Å of the reacting groups and the atoms that hold them, with the vacuum along +z. The slab is periodic in its plane, so two bonded atoms may be printed a cell apart. The minima and saddles are r²SCAN+rVV10's.", "the path's start": "N134 1.93 8.99 14.50; W159 2.10 8.87 16.25; Cl160 -0.19 8.76 16.90; Cl161 2.25 6.50 16.59; Cl162 4.45 8.94 16.51; Cl163 2.07 11.19 16.77; N164 2.24 8.64 18.66; N165 1.98 9.73 19.56; H166 3.17 8.28 18.86; H167 1.58 7.88 18.80; H168 1.37 9.41 20.30; H169 1.48 10.43 19.02", "saddle 1": "N134 1.91 9.04 14.59; W159 2.05 9.19 16.34; Cl160 -0.23 9.17 17.00; Cl161 2.21 5.93 16.46; Cl162 4.40 9.10 16.66; Cl163 2.13 11.50 16.61; N164 2.16 7.99 18.17; N165 2.21 9.26 18.84; H166 3.00 7.43 18.26; H167 1.34 7.43 18.39; H168 3.07 9.36 19.37; H169 1.38 9.41 19.40", "saddle 2": "N134 1.93 8.96 14.44; W159 1.97 8.85 16.21; Cl160 -0.01 10.12 16.65; Cl161 2.44 4.30 17.26; Cl162 3.88 7.43 16.50; Cl163 3.22 10.62 17.15; N164 0.89 7.23 16.86; N165 1.29 7.84 18.12; H166 2.63 5.56 16.96; H167 -0.12 7.34 16.78; H168 1.81 7.19 18.69; H169 0.52 8.27 18.62", "the path's end": "N134 1.92 8.96 14.44; W159 1.93 8.84 16.21; Cl160 -0.02 10.16 16.66; Cl161 2.53 4.41 17.31; Cl162 3.83 7.40 16.51; Cl163 3.22 10.57 17.18; N164 0.77 7.26 16.78; N165 1.20 7.78 18.07; H166 2.96 5.64 16.99; H167 -0.23 7.41 16.71; H168 1.68 7.06 18.60; H169 0.45 8.21 18.60"}, "notes_on_the_results": {"doubts": ["Another proposed path, which might be lower, came to nothing in DFT. It reacted in another way first."]}, "run_times": ["search for the lowest product with the learned potential PET-MAD and D3(BJ), 2 runs (165 to 169 atoms): 467 to 926 s each on 16 vCPUs (AMD EPYC, Intel Xeon).", "first guesses at the step's saddles with the learned potential PET-MAD and D3(BJ), 2 runs (165 to 169 atoms): 608 to 693 s each on 16 vCPUs (AMD EPYC).", "relaxations with a learned potential, and not DFT, 3 runs (163 to 169 atoms): 44 to 63 s each on one shared H100.", "checks of the proposed structures with the learned potential PET-MAD and D3(BJ), 3 runs (165 to 169 atoms): 50 to 289 s each on 8 vCPUs (AMD EPYC, Intel Xeon).", "r²SCAN+rVV10 relaxation in our DFT code, with the learned potential PET-MAD choosing the steps, 13 runs (159 to 169 atoms): 32 to 1,343 s each on 16 vCPUs (AMD EPYC, Intel Xeon).", "r²SCAN+rVV10 single point in our DFT code, with a search for lower electronic states, 18 runs (159 to 169 atoms): 38 to 439 s each on 16 vCPUs (AMD EPYC, AMD EPYC 9755, Intel Xeon, Intel Xeon 6975P-C).", "r²SCAN+rVV10 relaxation of a molecule in our DFT code, with the learned potential PET-MAD choosing the steps, 3 runs (2 to 6 atoms): 12 to 114 s each on 8 vCPUs (AMD EPYC).", "r²SCAN+rVV10 single point of a molecule in our DFT code, with a search for lower electronic states, 3 runs (2 to 6 atoms): 12 to 55 s each on 8 vCPUs (AMD EPYC).", "search for the step's paths with the learned potential PET-MAD and D3(BJ) (169 atoms): 10,876 s on 16 vCPUs (Intel Xeon).", "searches for saddles and their ends with a learned potential, and not DFT, 3 runs (169 atoms): 25 to 437 s each on one shared H100.", "turning groups about their bonds, with no energies: 3 s on 4 vCPUs (Intel Xeon).", "r²SCAN+rVV10 search for saddles and their ends in our DFT code, with the learned potential PET-MAD choosing the steps, 4 runs (169 atoms): 1,175 to 13,239 s each on 16 vCPUs (AMD EPYC).", "rev-vdW-DF2 single point in our DFT code, with a search for lower electronic states, 3 runs (163 to 169 atoms): 56 to 104 s each on 16 vCPUs (AMD EPYC).", "RPBE single point in our DFT code, with a search for lower electronic states, 3 runs (163 to 169 atoms): 46 to 94 s each on 16 vCPUs (AMD EPYC, Intel Xeon).", "HSE06-D3(BJ) single point in our DFT code, with a search for lower electronic states, 3 runs (163 to 169 atoms): 14 to 21 s each on one H100.", "ωB97M-V single point in our DFT code, with a search for lower electronic states, 3 runs (163 to 169 atoms): 43 to 49 s each on one H100.", "rev-vdW-DF2 single point of a molecule in our DFT code, with a search for lower electronic states, 2 runs (2 to 6 atoms): 9 to 17 s each on 8 vCPUs (AMD EPYC, Intel Xeon).", "RPBE single point of a molecule in our DFT code, with a search for lower electronic states, 2 runs (2 to 6 atoms): 5 to 9 s each on 8 vCPUs (AMD EPYC, Intel Xeon).", "HSE06-D3(BJ) single point of a molecule in our DFT code, with a search for lower electronic states, 2 runs (2 to 6 atoms): 11 to 17 s each on 8 vCPUs (AMD EPYC, Intel Xeon).", "ωB97M-V single point of a molecule in our DFT code, with a search for lower electronic states, 2 runs (2 to 6 atoms): 32 to 45 s each on 8 vCPUs (AMD EPYC, Intel Xeon).", "rev-vdW-DF2 single points on 5 structures in our DFT code, with a search for lower electronic states (169 atoms): 790 s on 16 vCPUs (Intel Xeon).", "RPBE single points on 5 structures in our DFT code, with a search for lower electronic states (169 atoms): 209 s on 16 vCPUs (AMD EPYC).", "HSE06-D3(BJ) single points on 5 structures in our DFT code, with a search for lower electronic states (169 atoms): 67 s on one H100.", "ωB97M-V single points on 5 structures in our DFT code, with a search for lower electronic states (169 atoms): 203 s on one H100.", "r²SCAN+rVV10 force constants by finite differences in our DFT code, 7 runs (163 to 169 atoms): 890 to 3,092 s each on 16 vCPUs (AMD EPYC, Intel Xeon).", "r²SCAN+rVV10 force constants by finite differences in our DFT code, 2 runs (2 to 6 atoms): 38 to 61 s each on 8 vCPUs (AMD EPYC, Intel Xeon)."]}